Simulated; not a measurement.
{"series": "Permittivity and gap: rutile TiO₂, as a (111) film strained 25% of the way to the lattice of an electrode", "what_changes": "the electrode", "about": "These values are gathered from the members' own records, and the series may have further members that aren't given here. A pair of members is compared in the methods that have both. The methods disagree on it if two put it in opposite orders, each by more than any stated margin, and it's otherwise too close to tell if one is within that margin. Signs are counted likewise. A percentage is null where the mean size is within the margin. Agreement between methods doesn't show that they're right.", "quantities": [{"quantity": "1000 over the static permittivity normal to the film", "methods_and_checks": ["DFT in VASP at 0 K, in small ordered cells, from structures that the learned potential PET-MAD proposed. Each functional has its own relaxations. A ferroelectric cell's permittivity is that of one frozen domain. So a dopant or strain that makes it more polar can lower it here, and yet raise it at room temperature, by bringing the Curie point nearer. No such permittivity has a check against measurements. Of the checks against measurements that bear on such cells, r²SCAN+rVV10 passed 1 and missed 3, as the members' records say. Undoped rutile TiO₂ is much too soft here. Its permittivity in r²SCAN+rVV10 is about 270 along a and 440 along c, against a measured 90 and 167 at room temperature, and 115 and 251 at 4 K (Samara and Peercy). So it probably turns polar too readily with strain or dopants. In PBEsol even the stress-free crystal distorts, by its vibration at (½, ½, ¼), which the real one doesn't."], "members": [{"member": "IrO₂", "note": "Its own record lists a doubt.", "r²SCAN+rVV10": 3.1, "PBEsol": 2.3, "LDA": 3.3}, {"member": "MoO₂", "r²SCAN+rVV10": 4.1, "PBEsol": 2.8, "LDA": 4.1}, {"member": "RhO₂", "note": "Its own record lists a doubt.", "r²SCAN+rVV10": 2.8, "PBEsol": 2.2, "LDA": 3.4}, {"member": "RuO₂", "note": "Its own record lists a doubt.", "r²SCAN+rVV10": 3.0, "PBEsol": 2.2, "LDA": 3.4}, {"member": "SnO₂", "note": "Its own record lists a doubt.", "r²SCAN+rVV10": 3.4, "PBEsol": 2.8, "LDA": 2.6}, {"member": "WO₂", "r²SCAN+rVV10": 4.3, "PBEsol": 3.0, "LDA": 4.3}], "agreement": {"margin": 0.3, "all methods": {"on_each_member's_sign": {"agree": 6, "disagree": 0}, "on_each_pair's_order": {"agree": 6, "disagree": 3, "too_close_to_tell": 6}}, "PBEsol against r²SCAN+rVV10": {"on_each_member's_sign": {"agree": 6, "disagree": 0}, "on_each_pair's_order": {"agree": 8, "disagree": 0, "too_close_to_tell": 7}, "mean_difference": -0.9, "mean_absolute_difference_as_percent_of_the_mean_size": 26.1, "mean_absolute_difference_in_changes_between_members_as_percent_of_their_mean_size": 50.5}, "LDA against r²SCAN+rVV10": {"on_each_member's_sign": {"agree": 6, "disagree": 0}, "on_each_pair's_order": {"agree": 8, "disagree": 2, "too_close_to_tell": 5}, "mean_difference": 0.0667, "mean_absolute_difference_as_percent_of_the_mean_size": 9.7, "mean_absolute_difference_in_changes_between_members_as_percent_of_their_mean_size": 75.7}}}, {"quantity": "1000 over the mean static permittivity", "methods_and_checks": ["DFT in VASP at 0 K, in small ordered cells, from structures that the learned potential PET-MAD proposed. Each functional has its own relaxations. A ferroelectric cell's permittivity is that of one frozen domain. So a dopant or strain that makes it more polar can lower it here, and yet raise it at room temperature, by bringing the Curie point nearer. No such permittivity has a check against measurements. Of the checks against measurements that bear on such cells, r²SCAN+rVV10 passed 1 and missed 3, as the members' records say. Undoped rutile TiO₂ is much too soft here. Its permittivity in r²SCAN+rVV10 is about 270 along a and 440 along c, against a measured 90 and 167 at room temperature, and 115 and 251 at 4 K (Samara and Peercy). So it probably turns polar too readily with strain or dopants. In PBEsol even the stress-free crystal distorts, by its vibration at (½, ½, ¼), which the real one doesn't."], "members": [{"member": "IrO₂", "note": "Its own record lists a doubt.", "r²SCAN+rVV10": 3.4, "PBEsol": 2.6, "LDA": 3.6}, {"member": "MoO₂", "r²SCAN+rVV10": 4.5, "PBEsol": 3.3, "LDA": 4.5}, {"member": "RhO₂", "note": "Its own record lists a doubt.", "r²SCAN+rVV10": 3.4, "PBEsol": 2.7, "LDA": 4.0}, {"member": "RuO₂", "note": "Its own record lists a doubt.", "r²SCAN+rVV10": 3.5, "PBEsol": 2.8, "LDA": 4.0}, {"member": "SnO₂", "note": "Its own record lists a doubt.", "r²SCAN+rVV10": 2.5, "PBEsol": 2.4, "LDA": 1.6}, {"member": "WO₂", "r²SCAN+rVV10": 4.6, "PBEsol": 3.5, "LDA": 4.7}], "agreement": {"margin": 0.3, "all methods": {"on_each_member's_sign": {"agree": 6, "disagree": 0}, "on_each_pair's_order": {"agree": 9, "disagree": 0, "too_close_to_tell": 6}}, "PBEsol against r²SCAN+rVV10": {"on_each_member's_sign": {"agree": 6, "disagree": 0}, "on_each_pair's_order": {"agree": 9, "disagree": 0, "too_close_to_tell": 6}, "mean_difference": -0.767, "mean_absolute_difference_as_percent_of_the_mean_size": 21.0, "mean_absolute_difference_in_changes_between_members_as_percent_of_their_mean_size": 48.9}, "LDA against r²SCAN+rVV10": {"on_each_member's_sign": {"agree": 6, "disagree": 0}, "on_each_pair's_order": {"agree": 11, "disagree": 0, "too_close_to_tell": 4}, "mean_difference": 0.0833, "mean_absolute_difference_as_percent_of_the_mean_size": 10.5, "mean_absolute_difference_in_changes_between_members_as_percent_of_their_mean_size": 65.5}}}, {"quantity": "the permittivity between fields of ±1 MV/cm normal to the film", "methods_and_checks": ["DFT in VASP at 0 K, in small ordered cells, from structures that the learned potential PET-MAD proposed. Each functional has its own relaxations. Of the checks against measurements that bear on such cells, r²SCAN+rVV10 passed none and missed 1, as the members' records say."], "members": [{"member": "IrO₂", "note": "Its own record lists a doubt.", "r²SCAN+rVV10": 266.0, "PBEsol": 342.0, "LDA": 230.0}, {"member": "MoO₂", "r²SCAN+rVV10": 221.0, "PBEsol": 291.0, "LDA": 223.0}, {"member": "RhO₂", "note": "Its own record lists a doubt.", "r²SCAN+rVV10": 260.0, "PBEsol": 337.0, "LDA": 226.0}, {"member": "RuO₂", "note": "Its own record lists a doubt.", "r²SCAN+rVV10": 262.0, "PBEsol": 338.0, "LDA": 227.0}, {"member": "SnO₂", "note": "Its own record lists a doubt.", "r²SCAN+rVV10": 288.0, "PBEsol": 367.0, "LDA": 261.0}, {"member": "WO₂", "r²SCAN+rVV10": 212.0, "PBEsol": 275.0, "LDA": 215.0}], "agreement": {"margin": 7.8, "all methods": {"on_each_member's_sign": {"agree": 6, "disagree": 0}, "on_each_pair's_order": {"agree": 9, "disagree": 0, "too_close_to_tell": 6}}, "PBEsol against r²SCAN+rVV10": {"on_each_member's_sign": {"agree": 6, "disagree": 0}, "on_each_pair's_order": {"agree": 12, "disagree": 0, "too_close_to_tell": 3}, "mean_difference": 73.5, "mean_absolute_difference_as_percent_of_the_mean_size": 29.2, "mean_absolute_difference_in_changes_between_members_as_percent_of_their_mean_size": 19.5}, "LDA against r²SCAN+rVV10": {"on_each_member's_sign": {"agree": 6, "disagree": 0}, "on_each_pair's_order": {"agree": 9, "disagree": 0, "too_close_to_tell": 6}, "mean_difference": -21.2, "mean_absolute_difference_as_percent_of_the_mean_size": 9.1, "mean_absolute_difference_in_changes_between_members_as_percent_of_their_mean_size": 60.5}}}, {"quantity": "the gap, in eV", "methods_and_checks": ["DFT in VASP at 0 K, in small ordered cells, from structures that the learned potential PET-MAD proposed. Each functional has its own relaxations, but for the hybrids and any G₀W₀, which are on the r²SCAN+rVV10 structures. Of the checks against measurements that bear on such cells, HSE06 passed 1 and missed none, as the members' records say."], "members": [{"member": "IrO₂", "note": "Its own record lists a doubt.", "r²SCAN+rVV10": 2.21, "PBEsol": 1.87, "LDA": 1.83, "HSE06": 3.41, "dielectric-dependent hybrid": 3.01}, {"member": "MoO₂", "r²SCAN+rVV10": 2.25, "PBEsol": 1.9, "LDA": 1.86, "HSE06": 3.43, "dielectric-dependent hybrid": 3.06}, {"member": "RhO₂", "note": "Its own record lists a doubt.", "r²SCAN+rVV10": 2.21, "PBEsol": 1.87, "LDA": 1.84, "HSE06": 3.41, "dielectric-dependent hybrid": 3.01}, {"member": "RuO₂", "note": "Its own record lists a doubt.", "r²SCAN+rVV10": 2.21, "PBEsol": 1.87, "LDA": 1.84, "HSE06": 3.41, "dielectric-dependent hybrid": 3.01}, {"member": "SnO₂", "note": "Its own record lists a doubt.", "r²SCAN+rVV10": 2.22, "PBEsol": 1.9, "LDA": 1.84, "HSE06": 3.41, "dielectric-dependent hybrid": 3.03}, {"member": "WO₂", "r²SCAN+rVV10": 2.25, "PBEsol": 1.91, "LDA": 1.87, "HSE06": 3.44, "dielectric-dependent hybrid": 3.08}], "agreement": {"margin": 0.02, "all methods": {"on_each_member's_sign": {"agree": 6, "disagree": 0}, "on_each_pair's_order": {"agree": 3, "disagree": 0, "too_close_to_tell": 12}}, "PBEsol against r²SCAN+rVV10": {"on_each_member's_sign": {"agree": 6, "disagree": 0}, "on_each_pair's_order": {"agree": 6, "disagree": 0, "too_close_to_tell": 9}, "mean_difference": -0.338, "mean_absolute_difference_as_percent_of_the_mean_size": 15.2, "mean_absolute_difference_in_changes_between_members_as_percent_of_their_mean_size": 45.5}, "LDA against r²SCAN+rVV10": {"on_each_member's_sign": {"agree": 6, "disagree": 0}, "on_each_pair's_order": {"agree": 5, "disagree": 0, "too_close_to_tell": 10}, "mean_difference": -0.378, "mean_absolute_difference_as_percent_of_the_mean_size": 17.0, "mean_absolute_difference_in_changes_between_members_as_percent_of_their_mean_size": 39.4}, "HSE06 against r²SCAN+rVV10": {"on_each_member's_sign": {"agree": 6, "disagree": 0}, "on_each_pair's_order": {"agree": 4, "disagree": 0, "too_close_to_tell": 11}, "mean_difference": 1.19, "mean_absolute_difference_as_percent_of_the_mean_size": 53.6, "mean_absolute_difference_in_changes_between_members_as_percent_of_their_mean_size": 42.4}, "dielectric-dependent hybrid against r²SCAN+rVV10": {"on_each_member's_sign": {"agree": 6, "disagree": 0}, "on_each_pair's_order": {"agree": 8, "disagree": 0, "too_close_to_tell": 7}, "mean_difference": 0.808, "mean_absolute_difference_as_percent_of_the_mean_size": 36.3, "mean_absolute_difference_in_changes_between_members_as_percent_of_their_mean_size": 57.6}}}]}